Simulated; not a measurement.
{"material": "amorphous Nd₀.₆Sc₀.₄O₁.₀₉N₀.₂₇ on GaN", "family": "amorphous insulators on GaN and silicon carbide", "design": {"channel": "GaN", "host": "Nd", "guest": "Sc", "share": 0.4, "nitrogen": 0.2}, "what": "one cell of amorphous Nd₀.₆Sc₀.₄O₁.₀₉N₀.₂₇", "formula": "Nd25Sc17N12O45", "method": "Quenched from the melt with the learned potential PET-MAD, which also gave the vibrations, and relaxed with its cell in r²SCAN (our DFT code). The gap with vibrations is from one snapshot, so its difference from the gap at rest is noisy. A gap is at Γ. It passes over one filled level for every 20 anions, and up to as many empty ones that are spread over fewer than ten atoms. The optical permittivity is from r²SCAN in VASP.", "check_against_measurements": {"summary": "Barriers for holes were compared with 18 photoemission values from three groups, mostly of simple oxides on GaN. A change of insulator within one group's values was 0.63 eV off, against 1.03 eV for predicting no change, but among the metal oxides alone it was hardly better than predicting no change. Barriers for electrons failed the same check (1.6 eV off, no better than no change), and oxynitrides, the interface's own dipole and the other properties are unchecked.", "properties": {"barrier for holes": {"bar": "missed, with an error in a change of 0.63 eV, where 0.5 was allowed and predicting no change gives 1.03", "least_change_taken_as_resolved": "0.65 eV"}}, "failed": {"barrier for electrons": "an error in a change of 1.63 eV, against a bar of 0.50 and 1.60 for predicting no change"}}, "known_limit": "Against 12 measured cases on GaN and SiC, ten of this method's conduction edges were within about 0.8 eV, as often high as low. MgO's was about 3 eV too low, and that of an oxide of Al and Ti 1.5 eV too high. So a change in the barrier for electrons between insulators was no better than predicting none. Where our DFT code holds a lanthanide's 4f shell in the core, it uses pslibrary's PAW files with an added f projector. That projector was set by agreement with VASP, so a repeat in VASP isn't wholly independent.", "caveats": ["The learned potential treated Nd as La. DFT has Nd with its 4f shell in the core, so the edges leave out any 4f levels.", "By our own rule, a cell is partly crystallised if its cations' strongest Bragg peak is over half a perfect crystal's. Glassy ones have 0.15 to 0.4 of it, and some lie between.", "The hybrid's gaps of these glasses can miss those of real films by about 2 eV either way. Silica's is 9.9 eV against a measured 8.9 (Afanas'ev and Stesmans, 2000), and MgO's barriers on GaN are 2.3 eV for holes and 0.1 for electrons, against a measured 1.2 and 2.8 (Supardan and colleagues, 2019)."], "quench_ps": 14.1, "partly_crystallised": false, "density_g_cm3": 5.386, "optical_permittivity_zz": 4.521, "gap_ev": {"r2scan": 2.494, "hse06": 3.22, "dielectric_dependent_pbe0": 3.747, "dielectric_dependent_pbe0_with_vibrations": 3.619}, "cations": {"Nd": {"anions_around": 6.2, "median_bond_angstrom": 2.418}, "Sc": {"anions_around": 5.0, "median_bond_angstrom": 2.104}}, "largest_force_left_ev_angstrom": 0.045, "structure_from_learned_potential": {"lattice_angstrom": [[11.886, 0.0, 0.0], [0.0, 11.886, 0.0], [0.0, 0.0, 11.886]], "sites_fractional": [["O", 0.8268, 0.6497, 0.9908], ["Nd", 0.993, 0.933, 0.9948], ["Nd", 0.6396, 0.361, 0.8309], ["Nd", 0.69, 0.6985, 0.3762], ["O", 0.5731, 0.5339, 0.4475], ["O", 0.6855, 0.3141, 0.6445], ["Sc", 0.1161, 0.9058, 0.254], ["Nd", 0.1012, 0.2196, 0.5221], ["Nd", 0.8931, 0.4463, 0.9801], ["Sc", 0.7044, 0.777, 0.9986], ["O", 0.8508, 0.4494, 0.5106], ["N", 0.9538, 0.9026, 0.5693], ["Nd", 0.4566, 0.8585, 0.845], ["Sc", 0.2551, 0.0409, 0.7213], ["O", 0.1696, 0.5764, 0.2422], ["O", 0.0229, 0.5415, 0.8579], ["O", 0.6411, 0.1536, 0.795], ["O", 0.1618, 0.3024, 0.7754], ["Nd", 0.4056, 0.89, 0.4838], ["N", 0.2777, 0.4831, 0.0131], ["Nd", 0.9204, 0.6763, 0.1704], ["Nd", 0.774, 0.9562, 0.2163], ["O", 0.4311, 0.3601, 0.8338], ["O", 0.7494, 0.123, 0.3215], ["N", 0.2499, 0.8875, 0.6344], ["Sc", 0.1612, 0.4424, 0.8876], ["O", 0.3627, 0.3864, 0.5505], ["Sc", 0.9947, 0.9644, 0.7244], ["O", 0.1299, 0.0341, 0.8695], ["Nd", 0.8713, 0.69, 0.7957], ["N", 0.7524, 0.0825, 0.57], ["O", 0.5133, 0.9625, 0.6445], ["Sc", 0.151, 0.4309, 0.1365], ["O", 0.9569, 0.9931, 0.295], ["O", 0.7961, 0.5035, 0.7794], ["N", 0.0636, 0.3443, 0.0013], ["O", 0.0266, 0.6464, 0.6225], ["Nd", 0.2419, 0.7061, 0.0791], ["O", 0.9056, 0.1127, 0.0547], ["Sc", 0.1247, 0.9316, 0.5172], ["N", 0.4595, 0.0309, 0.3386], ["Sc", 0.5749, 0.1462, 0.2877], ["Nd", 0.1801, 0.7209, 0.728], ["O", 0.891, 0.6483, 0.3651], ["Sc", 0.9434, 0.7373, 0.5068], ["O", 0.7235, 0.7582, 0.1891], ["Nd", 0.4556, 0.3953, 0.3838], ["O", 0.3634, 0.0299, 0.8509], ["O", 0.0928, 0.7983, 0.4049], ["Nd", 0.0039, 0.175, 0.2061], ["O", 0.3657, 0.11, 0.0866], ["N", 0.313, 0.6493, 0.4951], ["Sc", 0.2604, 0.0264, 0.9867], ["N", 0.2898, 0.8134, 0.2528], ["O", 0.5756, 0.2574, 0.4305], ["O", 0.8798, 0.0515, 0.8092], ["O", 0.6057, 0.2886, 0.0058], ["N", 0.556, 0.7664, 0.5108], ["O", 0.9617, 0.2584, 0.3828], ["Nd", 0.4542, 0.9195, 0.1584], ["N", 0.2539, 0.5115, 0.7346], ["O", 0.3365, 0.7046, 0.8568], ["O", 0.1435, 0.0398, 0.1381], ["O", 0.9657, 0.4829, 0.1656], ["O", 0.7667, 0.8742, 0.4122], ["Nd", 0.018, 0.2029, 0.8693], ["Nd", 0.6892, 0.875, 0.6248], ["Nd", 0.7211, 0.1138, 0.9728], ["Sc", 0.8605, 0.0018, 0.4559], ["N", 0.0641, 0.8007, 0.1233], ["Nd", 0.293, 0.1359, 0.2693], ["Sc", 0.388, 0.5443, 0.8304], ["O", 0.103, 0.0659, 0.6409], ["Nd", 0.5395, 0.1503, 0.6169], ["O", 0.1696, 0.0454, 0.3984], ["Nd", 0.6999, 0.5212, 0.6107], ["O", 0.6978, 0.7948, 0.8208], ["Nd", 0.9829, 0.4457, 0.6715], ["Sc", 0.2417, 0.5053, 0.5613], ["O", 0.3186, 0.8773, 0.0137], ["Nd", 0.7745, 0.2625, 0.4628], ["N", 0.1045, 0.4159, 0.5187], ["O", 0.5442, 0.819, 0.0132], ["O", 0.3343, 0.1699, 0.6426], ["O", 0.453, 0.272, 0.2335], ["O", 0.7935, 0.6976, 0.5918], ["O", 0.6155, 0.0508, 0.1421], ["Sc", 0.4709, 0.6286, 0.5576], ["O", 0.1762, 0.2991, 0.2407], ["O", 0.9423, 0.2504, 0.6508], ["O", 0.8258, 0.2793, 0.8782], ["Nd", 0.4192, 0.2965, 0.036], ["Sc", 0.2202, 0.6941, 0.3553], ["Nd", 0.9908, 0.4636, 0.3694], ["O", 0.0194, 0.8237, 0.8209], ["Sc", 0.7982, 0.1715, 0.711], ["O", 0.5184, 0.5656, 0.7152], ["O", 0.7983, 0.9114, 0.0212], ["Sc", 0.317, 0.3256, 0.7109]]}, "structure_after_r2scan": {"lattice_angstrom": [[11.614, 0.061, 0.312], [0.061, 11.874, 0.37], [0.312, 0.37, 11.775]], "sites_fractional": [["O", 0.826, 0.646, 0.993], ["Nd", 0.9892, 0.9385, 0.9687], ["Nd", 0.6237, 0.3679, 0.8276], ["Nd", 0.6971, 0.6906, 0.3722], ["O", 0.581, 0.5165, 0.4385], ["O", 0.6768, 0.3046, 0.6509], ["Sc", 0.1186, 0.9002, 0.2317], ["Nd", 0.0958, 0.2233, 0.5216], ["Nd", 0.8777, 0.4426, 0.9861], ["Sc", 0.7079, 0.7797, 0.0002], ["O", 0.8447, 0.4391, 0.5099], ["N", 0.9571, 0.8902, 0.552], ["Nd", 0.4638, 0.8621, 0.8435], ["Sc", 0.2418, 0.0453, 0.7164], ["O", 0.1567, 0.5803, 0.2362], ["O", 0.0053, 0.5357, 0.8518], ["O", 0.6308, 0.1503, 0.8198], ["O", 0.142, 0.3244, 0.7677], ["Nd", 0.4176, 0.8663, 0.4958], ["N", 0.2736, 0.4945, 0.0058], ["Nd", 0.9279, 0.6718, 0.1613], ["Nd", 0.7844, 0.9513, 0.2109], ["O", 0.4128, 0.3476, 0.8421], ["O", 0.7528, 0.1078, 0.3402], ["N", 0.2558, 0.8961, 0.6291], ["Sc", 0.1491, 0.447, 0.8854], ["O", 0.3648, 0.4298, 0.5587], ["Sc", 0.9431, 0.9795, 0.693], ["O", 0.1411, 0.0533, 0.8753], ["Nd", 0.8715, 0.683, 0.7945], ["N", 0.7961, 0.0696, 0.5937], ["O", 0.5231, 0.9474, 0.6463], ["Sc", 0.1447, 0.4366, 0.1341], ["O", 0.9644, 0.9867, 0.2835], ["O", 0.7826, 0.5023, 0.7797], ["N", 0.0565, 0.3424, 0.008], ["O", 0.0605, 0.6418, 0.6107], ["Nd", 0.2496, 0.7132, 0.0646], ["O", 0.9112, 0.111, 0.0615], ["Sc", 0.1279, 0.9368, 0.5098], ["N", 0.4508, 0.0071, 0.3404], ["Sc", 0.5744, 0.125, 0.3086], ["Nd", 0.179, 0.7384, 0.7319], ["O", 0.8967, 0.6468, 0.3603], ["Sc", 0.9618, 0.7313, 0.4962], ["O", 0.7318, 0.7585, 0.1884], ["Nd", 0.4667, 0.3695, 0.4078], ["O", 0.3783, 0.0431, 0.8213], ["O", 0.1071, 0.8043, 0.3935], ["Nd", 0.0178, 0.1746, 0.2028], ["O", 0.3851, 0.1189, 0.0773], ["N", 0.3178, 0.6684, 0.4913], ["Sc", 0.2773, 0.0461, 0.9773], ["N", 0.2948, 0.806, 0.2286], ["O", 0.568, 0.2193, 0.4627], ["O", 0.8776, 0.0635, 0.8295], ["O", 0.6079, 0.3144, 0.0166], ["N", 0.5699, 0.7312, 0.532], ["O", 0.9587, 0.2564, 0.3798], ["Nd", 0.4546, 0.9217, 0.1515], ["N", 0.2534, 0.5283, 0.7393], ["O", 0.3371, 0.7148, 0.8551], ["O", 0.1665, 0.048, 0.1408], ["O", 0.9559, 0.4807, 0.165], ["O", 0.7631, 0.868, 0.4092], ["Nd", 0.0127, 0.2082, 0.8739], ["Nd", 0.6959, 0.8543, 0.6159], ["Nd", 0.7228, 0.1283, 0.9883], ["Sc", 0.8637, 0.9974, 0.4399], ["N", 0.0668, 0.8056, 0.102], ["Nd", 0.2979, 0.13, 0.2694], ["Sc", 0.38, 0.5471, 0.8425], ["O", 0.0868, 0.0583, 0.6392], ["Nd", 0.5182, 0.1349, 0.6638], ["O", 0.1546, 0.0722, 0.4011], ["Nd", 0.7001, 0.5302, 0.6083], ["O", 0.7025, 0.795, 0.816], ["Nd", 0.9712, 0.4402, 0.67], ["Sc", 0.214, 0.5384, 0.5666], ["O", 0.3284, 0.8933, 0.9998], ["Nd", 0.7715, 0.2487, 0.478], ["N", 0.1075, 0.4204, 0.5123], ["O", 0.5436, 0.8122, 0.0165], ["O", 0.3162, 0.1888, 0.6337], ["O", 0.4572, 0.2604, 0.2523], ["O", 0.8155, 0.6853, 0.5997], ["O", 0.6248, 0.0515, 0.1553], ["Sc", 0.4609, 0.5951, 0.559], ["O", 0.1868, 0.2978, 0.2268], ["O", 0.9413, 0.2533, 0.6601], ["O", 0.8217, 0.2865, 0.8818], ["Nd", 0.4187, 0.3094, 0.0535], ["Sc", 0.2282, 0.6917, 0.3428], ["Nd", 0.9857, 0.4576, 0.367], ["O", 0.0042, 0.8361, 0.8032], ["Sc", 0.7905, 0.1782, 0.7285], ["O", 0.523, 0.5356, 0.7264], ["O", 0.7936, 0.9187, 0.0162], ["Sc", 0.3081, 0.3446, 0.7076]]}, "run_times": ["r²SCAN and HSE06 on the channel's crystal in our DFT code (4 atoms): 11 s on 16 vCPUs (Intel Xeon).", "melt, quench and vibrations of the glass with PET-MAD, 6 runs (99 atoms): 1,910 to 2,175 s each on 4 vCPUs (AMD EPYC).", "r²SCAN relaxation of the glass in our DFT code, 6 runs (99 atoms): 373 to 821 s each on 16 vCPUs (Intel Xeon).", "levels of the glass in our DFT code, once with HSE06 and twice with dielectric-dependent PBE0, 6 runs (99 atoms): 440 to 670 s each on 16 vCPUs (Intel Xeon).", "melt and quench of the insulator on the channel with PET-MAD, 10 runs (282 atoms): 551 to 1,430 s each on 16 vCPUs (AMD EPYC, Intel Xeon).", "r²SCAN relaxation of the stack in our DFT code, 10 runs (372 atoms): 757 to 1,486 s each on 16 vCPUs (Intel Xeon)."]}